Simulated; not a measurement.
{"formula": "MgGaBr3", "space_group": "Pnma", "property": "spin–orbit splittings at the band edges", "method": {"name": "r²SCAN with spin–orbit coupling", "program": "dft", "known_error": "In our tests on 11 semiconductors with no atom heavier than tellurium, r²SCAN's split-off energies were typically 5% under the measured ones (in Carrier and Wei, arXiv:cond-mat/0403409), while its gaps are usually too narrow, and its spin splittings have had only one test against measurement (Sakano et al., arXiv:1205.3005)."}, "notes": ["The bands, and so the gap, were made self-consistent with spin–orbit coupling, with no atom moved.", "The crystal has an inversion, which with time reversal keeps every level twofold, so no band's spins are split.", "Coordinates of k are in the reciprocal axes of the conventional cell.", "The remaining notes are on the crystal's structure and ground state.", "The gap of a halide in r²SCAN+rVV10 is typically 25 to 35% too narrow, by our tests."], "values": {"r²SCAN_gap_without_the_coupling_eV": 2.88, "r²SCAN_gap_with_the_coupling_eV": 2.86, "valence_top_at": "near k = (0.04, 0, 0)", "conduction_bottom_at": "near k = (0, 0.49, 0)", "valence_spin_splitting_meV": 0, "valence_spin_splitting_coefficient_α_eV_Å": 0, "conduction_spin_splitting_meV": 0, "conduction_spin_splitting_coefficient_α_eV_Å": 0}, "structure": {"cell": {"a": 9.46, "b": 3.89, "c": 14.829}, "sites": [["Mg", "4c", 0.162, 0.25, 0.0528], ["Ga", "4c", 0.0071, 0.25, 0.6715], ["Br", "4c", 0.0197, 0.25, 0.8955], ["Br", "4c", 0.1707, 0.25, 0.4948], ["Br", "4c", 0.279, 0.25, 0.2126]], "relaxed_in": "r²SCAN+rVV10", "starting_structure": "a calculated one from the Alexandria database"}, "ground_state": {"method": "r²SCAN+rVV10", "program": "dft", "energy_above_hull_meV_per_atom": 54, "magnetic_order": "none"}, "notes_on_the_results": {"notes": ["Without the coupling, neither edge is a threefold level that lies clear of the other bands, so no split-off energy is given."]}, "run_times": {"this_property": ["r²SCAN single point, 2 runs (20 atoms): 17 s (20 k-points) and 35 s (72 k-points) on 4 vCPUs (Intel Xeon).", "r²SCAN single point with band energies (20 atoms, 20 k-points, bands at 42 k-points): 27 s on 16 vCPUs (Intel Xeon).", "r²SCAN single point with band energies (20 atoms, 20 k-points, bands at 9 k-points): 31 s on 4 vCPUs (Intel Xeon).", "r²SCAN+SOC single point with band energies (20 atoms, 20 k-points, with a search for the band edges over many further k-points): 22 s on 16 vCPUs (Intel Xeon).", "Together these used 19 vCPU-minutes."]}}